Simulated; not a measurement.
{"formula": "Y3Al5O12", "space_group": "Ia-3d", "property": "relaxed structure and ground state", "method": {"name": "revPBE+D3", "program": "dft", "in_general": "The crystal is relaxed with density functional theory in a plane-wave PAW code, using revPBE+D3, with spin. That is revPBE, a GGA functional, with the D3(BJ) correction for dispersion forces. DFT starts from a learned potential's guess (PET-MAD or PET-OMat) where that lies near the starting structure, and from the starting structure too where the guess goes far. A few collinear magnetic orders are tried wherever a moment survives, and the relaxation keeps the starting symmetry unless such an order lowers it. All this is at 0 K, for perfectly ordered crystals, without zero-point energy, spin–orbit coupling or a Hubbard U."}, "structure": {"cell": {"a": 12.026}, "sites": [["Y", "24c", 0.125, 0, 0.25], ["Al", "16a", 0, 0, 0], ["Al", "24d", 0.375, 0, 0.25], ["O", "96h", 0.0306, 0.0514, 0.6489]], "relaxed_in": "revPBE+D3", "starting_structure": "a measured one from the Crystallography Open Database", "before_relaxation": {"space_group": "Ia-3d", "cell": {"a": 12}, "sites": [["Y", "24c", 0.125, 0, 0.25], ["Al", "16a", 0, 0, 0], ["Al", "24d", 0.375, 0, 0.25], ["O", "96h", 0.0303, 0.0506, 0.6488]]}}, "values": {"volume_Å3_per_atom": 10.87, "density_g_per_cm3": 4.53, "formation_energy_eV_per_atom": -3.255, "band_gap_eV": 4.67, "least_direct_gap_eV": 4.67, "magnetic_order": "none"}, "measured": ["Measured at an unlisted temperature: a = 12.000 Å (Dobrzycki et al., Inorganic Chemistry, 2004; COD 4312143). The relaxed volume is 0.7% larger. In the measured cell, the relaxed fractional coordinates put every atom within 0.01 Å of its measured place."], "notes_on_the_results": {"notes": ["Relaxed Y₃Al₅O₁₂: space group Ia-3d, 80 atoms in the primitive cell, 10.87 Å³ per atom, 4.53 g/cm³", "Neighbours: Y has 8 O (4 at 2.32 and 4 at 2.43 Å). Al1 has 6 O at 1.93 Å [AlO₆ octahedron, angles 87 to 93°]. Al2 has 4 O at 1.77 Å [AlO₄ tetrahedron, angles 100 to 114°]. O has 2 Al at 1.77 and 1.93 Å (130° apart) and 2 Y at 2.32 and 2.43 Å. The shortest Y–Al distance is 3.01 Å, Al–Al 3.36 Å and Y–Y 3.68 Å.", "Formation energy: −3.255 eV per atom, from hcp Y (space group P6_3/mmc), fcc Al (space group Fm-3m) and O₂ molecules.", "Magnetism: no moments survive from a start with parallel spins.", "Band gap (revPBE+D3): 4.67 eV, direct, at Γ."]}, "run_times": {"this_calculation": ["The learned potential PET-MAD, first guess at the structure, which DFT may not use (80 atoms): 15 s on 4 vCPUs (AMD EPYC).", "revPBE+D3 single point, 2 runs (80 atoms): 15 s (3×3×3 k-mesh, spin-polarised) and 25 s (4×4×4 k-mesh) on 16 vCPUs (Intel Xeon).", "revPBE+D3 relaxation (80 atoms, 3×3×3 k-mesh, 5 steps): 9 s on 16 vCPUs (AMD EPYC).", "revPBE+D3 single point with band energies, 3 runs (80 atoms, 3×3×3 k-mesh): from 9 s (bands at 2 k-points) to 18 s (bands at 8 k-points) on 16 vCPUs (Intel Xeon), summing to 39 s.", "s-dftd3, D3 dispersion energies at several volumes (80 atoms): 1 s on 4 vCPUs (AMD EPYC).", "Together these used 25 vCPU-minutes."]}}